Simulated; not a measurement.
{"step": "SiH3CH3* → SiH2CH3* + H*", "covered_by": "Ni*, 18 in the cell, or 15.6 a nm²", "face": "NiSi₂(111)", "about": "Part of a network of reactions for the thermal atomic layer deposition of NiSi2 on itself. The slab was cut from the crystal at rev-vdW-DF2's lattice (a = 5.437 Å), and is 10.9 Å thick, with its lowest 50% of atoms held and Si outermost. In rev-vdW-DF2 it had the lowest surface energy of 18 endings of 9 low-index faces that aren't polar, each in its smallest cell, at chemical potentials midway between those of the film's equilibria with its two neighbouring solids. In rev-vdW-DF2's tests of this slab with Cl, CO and an adatom, a finer k-mesh than the energies' moved an energy of adsorption by up to 0.02 eV (2.5%), a wider cell (where the site was the same) by 0.009 eV (1.1%), and more held layers by 0.01 eV (1.2%), where the percentages are of those energies' mean size.", "method": "Plane-wave PAW DFT in our DFT code. rev-vdW-DF2 made the structures and vibrations, from starts that learned potentials proposed, and r²SCAN+rVV10, optB88-vdW and RPBE are single points on those structures. optB88-vdW is close kin to rev-vdW-DF2, so their agreement shows little. RPBE has no dispersion, so it binds large fragments too weakly, to the slab and to each other. A star marks what is adsorbed. Energies are electronic, with no zero-point energy unless they say so. PET-MAD ran with D3 dispersion. The slab is Ni36Si72, with its lowest 54 atoms held, in a cell of 1.15 nm² by 30 Å, with a dipole correction. Its k-mesh is 2×2 shifted for structures and 3×3 shifted for energies, which are extrapolated from a Gaussian smearing of 0.2 eV. Each energy had a search for lower electronic states. rev-vdW-DF2's also tested for a magnet, and the other methods have spin only where it found one. But r²SCAN+rVV10, which favours magnets, was tried with spin on this layer in any case. In a bond or a structure the slab's atoms are marked (s) and the layer's (l), and z is from the slab's highest atom under the layer alone. Atoms count as bonded within 1.22 times the sum of their covalent radii plus 0.1 Å, and hollows of different stacking aren't told apart. Wavenumbers are with the slab held still, so by the reduced mass the stretch of a bond to one of its atoms is too low, by up to about half where that atom is much the lighter. The layer is held still too, so the stretch of a heavy atom's bond to one of its light atoms can be several times too low. The layer serves as the surface. Its atoms stay near their places in the lowest arrangement found in which all touch the slab, and none of the slab's moves by over about 1.8 Å. Each energy is taken against that layer alone. Whatever the equation names is added to the whole layer. Whether such a layer would form, or last at a process's temperature, isn't tested here. Each reactant and product is at its lowest found, in a cell of its own with the whole layer.", "the_layer_alone_in_rev-vdW-DF2": {"copies_by_their_bonds": {"Ni to 3 Ni and 4 Si": 9, "Ni to 1 Ni and 3 Si": 9}, "contacts_of_bonding_length_between_copies": {"Ni–Ni": 27}, "it_rebuilds_the_face": "It moves atoms of the slab by up to about 1.4 Å."}, "search": "The learned potential PET-MAD began 18 scans and 40 guesses with the bonds half made, and refined the lowest. DFT tried 2 of its lowest paths, and a lower one may exist. Moves between sites are taken to be faster than the step.", "known_errors": ["Against 15 barriers of small molecules on Ru, Rh, Ir and NiAl, derived from measurements (three are those of functionals that match molecular beams, one of them RPBE), the mean absolute error was 0.41 eV (46% of the mean size) in rev-vdW-DF2, 0.50 (55%) in r²SCAN+rVV10, 0.35 (39%) in optB88-vdW and 0.16 (18%) in RPBE. On average rev-vdW-DF2 put the 7 from the gas 0.56 eV (77%) too low, the 5 splittings on the surface 0.29 eV (31%) too low and the 3 recombinations 0.28 eV (22%) too high. In rev-vdW-DF2, 29 differences between them of over 0.2 eV (0.87 on average) were 58% off, and 86% had the right sign. So rev-vdW-DF2 missed our pass mark (0.2 eV and 25%, with differences under 50% off and 85% right in sign). RPBE met it. Trends between faces are barely tested. No measured case had a halogen, a precursor or a large ligand, or was on Mo or a silicide.", "That check is of clean faces. Among spectators only two values were checked, water's binding among O on Ru and CO's barrier to burning among O on Rh (with 0.44 of a layer, against the measured 0.5), and the mean absolute error was 0.18 eV (20% of the mean size) in rev-vdW-DF2, 0.33 (37%) in r²SCAN+rVV10, 0.18 (21%) in optB88-vdW and 0.27 (30%) in RPBE. These are too few for a pass.", "A lower arrangement may exist. A fragment that is no step's reactant has seldom had such a start.", "Of 161 random states and tops on covered faces, a search twice as long from another seed found one lower by over 0.1 eV for 29 (18%), by 1.12 eV at most, and only a higher one for 25. It found one for 1 of the 2 that had none.", "In 14 random cases with no spin in the narrower cells, VASP's r²SCAN+rVV10 gave the saddles' heights over their two ends within 0.008 eV of this program's on average (1.0% of their mean size), and 0.04 eV at worst."], "outcome": "The top is a saddle that was converged on DFT's forces, with a negative curvature along its mode. DFT relaxations from its two sides gave the structures before and after it. Those could stop at 0.05 eV/Å, so either may be a shelf and no true minimum.", "top_above_the_reactants_eV": {"covered": {"rev-vdW-DF2": 0.04, "r²SCAN+rVV10": -0.01, "optB88-vdW": 0.1, "RPBE": 0.08, "range": "0.11 eV, of values near zero (0.11 eV without RPBE)"}, "clean": {"rev-vdW-DF2": 0.73, "r²SCAN+rVV10": 0.67, "optB88-vdW": 0.81, "RPBE": 0.88}}, "top_above_the_free_molecule_eV": {"covered": {"rev-vdW-DF2": -1.57, "r²SCAN+rVV10": -1.97, "optB88-vdW": -1.29, "RPBE": -0.78, "range": "1.19 eV, 85% of their mean size (0.68 eV without RPBE)", "signs": "agree"}, "clean": {"rev-vdW-DF2": 0.46, "r²SCAN+rVV10": 0.4, "optB88-vdW": 0.47, "RPBE": 1.02}}, "top_above_the_products_eV": {"covered": {"rev-vdW-DF2": 0.13, "r²SCAN+rVV10": 0.28, "optB88-vdW": 0.07, "RPBE": -0.01, "range": "0.29 eV, 237% of their mean size (0.21 eV without RPBE)"}, "clean": {"rev-vdW-DF2": 1.48, "r²SCAN+rVV10": 1.65, "optB88-vdW": 1.54, "RPBE": 1.49}}, "reaction_energy_eV": {"covered": {"rev-vdW-DF2": -0.09, "r²SCAN+rVV10": -0.28, "optB88-vdW": 0.03, "RPBE": 0.09, "range": "0.37 eV, 302% of their mean size (0.31 eV without RPBE)", "signs": "differ, but only by RPBE's"}, "clean": {"rev-vdW-DF2": -0.75, "r²SCAN+rVV10": -0.98, "optB88-vdW": -0.73, "RPBE": -0.61}}, "rise_of_the_top_from_the_clean_face_eV": {"rev-vdW-DF2": -2.03, "r²SCAN+rVV10": -2.37, "optB88-vdW": -1.76, "RPBE": -1.8, "range": "0.61 eV, 31% of their mean size (0.61 eV without RPBE)", "signs": "agree"}, "rates": {"about": "By transition-state theory, at kT/h over the highest in free energy of the top and the two sides, with no tunnelling, diffusion or count of equivalent paths. Where two fragments meet, a constant is per site, and is to be multiplied by both coverages. The adsorbate's atoms vibrate harmonically on a rigid slab, with imaginary modes and those under 50 cm⁻¹ raised to that, which understates the entropy of what is loosely bound. They leave out the layer's own vibrations and the entropy of its arrangements.", "°C": [200, 300, 400], "forward": {"rev-vdW-DF2_zero_point_change_to_the_top_eV": -0.03, "rev-vdW-DF2_prefactor_over_the_top_at_300_°C_per_s": "3.1e+12", "log10_rate_constant_per_s": {"rev-vdW-DF2": [12.2, 12.3, 12.4], "r²SCAN+rVV10": [12.8, 12.8, 12.8], "optB88-vdW": [11.6, 11.8, 11.9], "RPBE": [11.1, 11.3, 11.4], "range": [1.7, 1.5, 1.4], "range_without_RPBE": [1.2, 1.0, 0.9]}}, "backward": {"rev-vdW-DF2_zero_point_change_to_the_top_eV": -0.02, "rev-vdW-DF2_prefactor_over_the_top_at_300_°C_per_s": "3.5e+13", "log10_rate_constant_per_s": {"rev-vdW-DF2": [12.2, 12.5, 12.8], "r²SCAN+rVV10": [10.7, 11.3, 11.7], "optB88-vdW": [12.9, 13.1, 13.1], "RPBE": [13.0, 13.1, 13.1], "range": [2.3, 1.8, 1.4], "range_without_RPBE": [2.2, 1.8, 1.4]}}, "from_the_gas": {"about": "Of an ideal gas that is trapped at every collision, and then either leaves or takes this step, on 15 sites a nm².", "collisions_per_site_and_s_at_10_Pa": [12000.0, 11000.0, 10000.0], "log10_chance_per_collision": {"rev-vdW-DF2": [0.0, 0.0, 0.0], "r²SCAN+rVV10": [0.0, 0.0, 0.0], "optB88-vdW": [0.0, 0.0, 0.0], "RPBE": [0.0, 0.0, 0.0], "range": [0.0, 0.0, 0.0], "range_without_RPBE": [0.0, 0.0, 0.0]}}}, "in_rev-vdW-DF2": {"apart": {"SiH3CH3*": "Si to 3 Ni and 1 Si; H to 1 Ni (×3)", "SiH2CH3*": "Si to 4 Ni; H to 1 Ni (×2)", "H*": "H to 1 Ni and 1 Si"}, "along_the_path": {"before": {"eV_against_the_top_on_the_structures_mesh": -0.01, "parting_Si5–H7_Å": 1.77, "bonded": "Si to 4 Ni; H to 1 Ni (×3)"}, "top": {"eV_against_the_top_on_the_structures_mesh": 0.0, "parting_Si5–H7_Å": 2.11, "bonded": "Si to 4 Ni; H to 1 Ni (×3)"}, "after": {"eV_against_the_top_on_the_structures_mesh": -0.05, "parting_Si5–H7_Å": 3.15, "bonded": "Si to 4 Ni; H to 1 Ni (×2); H to 1 Ni and 1 Si"}}, "at_the_top": {"bonds_to_the_slab_Å": {"Si5–Ni(l)": [2.34, 2.46, 2.48, 2.58], "H6–Ni(l)": [1.55], "H7–Ni(l)": [1.49], "H8–Ni(l)": [1.57]}, "own_bonds_Å": {"C1–H2": 1.1, "C1–H3": 1.1, "C1–H4": 1.1, "C1–Si5": 1.91, "Si5–H6": 1.73, "Si5–H8": 1.71}, "bader_charge_e": 0.04, "bader_charges_e": {"C1": -0.65, "H2": 0.02, "H3": 0.02, "H4": 0.02, "Si5": 1.76, "H6": -0.46, "H7": -0.19, "H8": -0.49}, "work_function_eV": {"the_layer_alone": 4.96, "with_it": 4.73}, "wavenumbers_cm-1": "121i 76 143 181 203 236 268 299 370 428 645 768 788 984 1084 1220 1403 1405 1660 1710 1933 2940 3028 3031", "structure_Å": "C1 0.00 0.00 3.77; H2 -0.83 0.51 4.27; H3 0.04 -1.05 4.10; H4 0.94 0.50 4.04; Si5 -0.22 0.06 1.88; H6 -0.50 1.76 2.11; H7 1.52 -1.11 2.11; H8 -1.76 -0.63 2.12; Ni(l) -0.29 0.09 -0.70; Ni(l) -0.31 2.18 0.63; Ni(l) -2.10 -0.96 0.63; Ni(l) 1.48 -0.95 0.63"}}, "notes": ["SiH3CH3* is bound differently on the clean face (no bond to the slab), so the two faces' values are of unlike states."], "run_times": ["a search for a fragment's layers with the learned potential PET-MAD (135 atoms): 3,081 s on 16 vCPUs (AMD EPYC).", "anneals by molecular dynamics, and relaxations with a learned potential, and not DFT (126 atoms): 50 s on one shared H100.", "relaxations with a learned potential, and not DFT (126 atoms): 1 s on one shared H100.", "rev-vdW-DF2 relaxation of a slab in our DFT code, 3 runs (126 atoms): 64 to 209 s each on 16 vCPUs (AMD EPYC).", "rev-vdW-DF2 single point on a slab in our DFT code, with a search for lower electronic states, 4 runs (126 to 134 atoms): 41 to 895 s each on 16 vCPUs (AMD EPYC, Intel Xeon).", "a search for a fragment's poses with the learned potential PET-MAD (134 atoms): 954 s on 16 vCPUs (Intel Xeon).", "a search for a step's saddles with the learned potential PET-MAD (134 atoms): 1,206 s on 16 vCPUs (AMD EPYC).", "rev-vdW-DF2 search for a saddle and its ends in our DFT code, with the learned potential PET-MAD choosing the steps (134 atoms): 915 s on 16 vCPUs (AMD EPYC).", "r²SCAN+rVV10 single point on a slab in our DFT code, with a search for lower electronic states, 2 runs (126 to 134 atoms): 452 to 900 s each on 16 vCPUs (Intel Xeon).", "optB88-vdW single point on a slab in our DFT code, with a search for lower electronic states, 2 runs (126 to 134 atoms): 110 to 218 s each on 16 vCPUs (Intel Xeon).", "RPBE single point on a slab in our DFT code, with a search for lower electronic states, 2 runs (126 to 134 atoms): 60 to 137 s each on 16 vCPUs (AMD EPYC, Intel Xeon).", "r²SCAN+rVV10 single point on a slab in our DFT code, with a search for lower electronic states, 2 runs (126 to 134 atoms): 353 to 729 s each on 32 vCPUs (AMD EPYC, Intel Xeon).", "rev-vdW-DF2 force constants of an adsorbate by finite differences in our DFT code, 2 runs (134 atoms): 605 to 921 s each on 16 vCPUs (AMD EPYC)."]}